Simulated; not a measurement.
{"formula": "Ba3PbO4", "space_group": "C2/m", "property": "relaxed structure and formation energy", "method": {"name": "r²SCAN", "program": "dft", "known_error": "On oxides and halides in our tests, it missed measured formation enthalpies by 0.07 eV per atom and volumes by 1% on average. Its competing phases and elements may have used any of our builds. Put on one zero, their energies agreed within 0.13 meV per atom in nine of ten, but about one magnetic run in fifty ended in another state."}, "notes": ["A learned potential took the relaxation's first steps, and DFT finished it. No distortion of lower symmetry was looked for, except any that an order of spins or orbitals brings, so the crystal may be unstable against one.", "The values with spin–orbit coupling rest on a further run, with no atom moved. All the others leave it out. In our tests on four compounds of Pb, formation energies lay 0.12 eV per atom below measured enthalpies on average without the coupling, and 0.03 below with it.", "The hull is built from a list of measured and predicted phases of these elements, in the same method. Most of those were relaxed by a learned potential and then loosely by DFT, which in a few left the potential's cell as it was.", "Without spin–orbit coupling, which lowers free atoms of Tl, Pb, Bi and Po, the cohesive energy is too high.", "A label such as Ba1 counts that element's sites, in the structure's order.", "The formation energy is relative to bcc Ba, fcc Pb and O₂ molecules.", "The gap in r²SCAN is typically 20 to 30% too narrow, by our tests."], "structure": {"cell": {"a": 7.734, "b": 7.871, "c": 10.942, "beta": 90.01}, "sites": [["Ba", "4g", 0, 0.248, 0], ["Ba", "4h", 0, 0.2489, 0.5], ["Ba", "4i", 0.2481, 0, 0.7475], ["Pb", "4i", 0.242, 0, 0.2626], ["O", "4i", 0.2476, 0, 0.4878], ["O", "4i", 0.2469, 0, 0.9755], ["O", "8j", 0.047, 0.2042, 0.2565]], "relaxed_in": "r²SCAN", "before_relaxation": {"source": "a calculated one from the Alexandria database", "space_group": "C2/m", "cell": {"a": 7.855, "b": 7.931, "c": 11.152, "beta": 90.28}, "sites": [["Ba", "4g", 0, 0.2477, 0], ["Ba", "4h", 0, 0.2494, 0.5], ["Ba", "4i", 0.2489, 0, 0.7483], ["Pb", "4i", 0.2358, 0, 0.264], ["O", "4i", 0.2483, 0, 0.4889], ["O", "4i", 0.2498, 0, 0.9764], ["O", "8j", 0.0413, 0.2081, 0.2567]]}}, "values": {"formation_energy_eV_per_atom": -2.411, "energy_above_hull_meV_per_atom": 16, "cohesive_energy_eV_per_atom": 4.95, "band_gap_eV": 2.5, "gap_is_direct": false, "least_direct_gap_eV": 3.17, "density_g_per_cm3": 6.81, "volume_Å3_per_atom": 20.81, "magnetic_order": "none", "formation_energy_with_spin_orbit_eV_per_atom": -2.388, "band_gap_with_spin_orbit_eV": 2.53, "least_direct_gap_with_spin_orbit_eV": 2.9, "dimensions_of_bonding": 3, "is_polar": false, "nearest_neighbours_Å": {"Pb–O": 2.2, "Ba–O": 2.5}, "neighbours": {"Ba1": "6 O (2 at 2.74, 2 at 2.80 and 2 at 2.85 Å) [BaO₆ octahedron, angles 84 to 106°]", "Ba2 and Ba3": "6 O at 2.50 to 2.84 Å [BaO₆ octahedron, uneven bonds, angles 70 to 112°]", "Pb": "3 O (2 at 2.20 and 1 at 2.46 Å) [PbO₃, with angles of 92 and 94°]", "O1": "1 Pb at 2.46 Å and 5 Ba (2 at 2.74, 2 at 2.78 and 1 at 2.84 Å)", "O2": "5 Ba (1 at 2.50, 2 at 2.74 and 2 at 2.80 Å)", "O3": "1 Pb at 2.20 Å and 4 Ba at 2.71 to 2.85 Å"}, "shortest_distances_of_other_pairs_Å": {"Ba–Pb": 3.75, "Ba–Ba": 3.85}, "lowest_mixture_of_other_formulas": [{"formula": "BaO", "space_group": "Fm-3m", "share_of_atoms": 0.5, "formation_energy_eV_per_atom": -2.759, "structure_is_from": "the Materials Project"}, {"formula": "BaPbO2", "space_group": "P2_1/c", "share_of_atoms": 0.5, "formation_energy_eV_per_atom": -2.096, "structure_is_from": "our own calculations"}], "energy_above_that_mixture_meV_per_atom": 16}, "notes_on_the_results": {"notes": ["Through its 6 O, Ba1 shares edges with 8 Ba, and corners with 6 Ba (Ba–O–Ba 159 to 169°) and 2 Pb. Through its 6 O, Ba2 shares edges with 8 Ba and 2 Pb, and corners with 6 Ba (Ba–O–Ba 159 to 174°) and 2 Pb. Through its 6 O, Ba3 shares edges with 8 Ba and 1 Pb, and corners with 4 Ba (Ba–O–Ba 159°) and 3 Pb. Through its 3 O, Pb shares edges with 3 Ba, and corners with 7 Ba.", "Another structure of this formula, one from our own calculations in space group R3m, lies 14 meV per atom below the crystal. That structure has a formation energy of −2.425 eV per atom and 20.7 Å³ per atom, and is listed with 8 atoms in its primitive cell. On its own mesh of k-points, that structure's gap is 2.3 eV in r²SCAN.", "The relaxed crystal is itself among the listed phases, one from Alexandria.", "No moments survive from a start with parallel spins.", "The band gap is indirect, from the zone-boundary point k = (0, 1, 0.5) to Γ. The least direct gap lies at the zone-boundary point k = (0, 0, 0.5). Here k is in the reciprocal axes of the conventional cell."]}, "run_times": {"relaxation_and_ground_state": ["The learned potential PET-MAD, first guess at the structure, which DFT may not use (16 atoms): 15 s on 4 vCPUs (Intel Xeon).", "r²SCAN single point, 3 runs (16 atoms): from 13 s (18 k-points) to 31 s (30 k-points, spin-polarised) on 4 vCPUs, summing to 61 s.", "r²SCAN relaxation (16 atoms, 30 k-points, 8 steps): 36 s on 4 vCPUs (Intel Xeon Platinum 8259CL).", "r²SCAN single point with band energies (16 atoms, 30 k-points, bands at 74 k-points): 8 s on 16 vCPUs (AMD EPYC).", "r²SCAN single point with band energies (16 atoms, 30 k-points, bands at 26 k-points): 28 s on 4 vCPUs (Intel Xeon).", "r²SCAN+SOC single point with band energies (16 atoms, 18 k-points, bands at 10 k-points): 7 s on 16 vCPUs (AMD EPYC).", "Together these used 13 vCPU-minutes."]}}